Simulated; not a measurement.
{"material": "amorphous Sc₀.₆Si₀.₄O₁.₇ on GaN", "family": "amorphous insulators on GaN and silicon carbide", "design": {"channel": "GaN", "host": "Sc", "guest": "Si", "share": 0.4, "nitrogen": 0}, "what": "one periodic stack of amorphous Sc₀.₆Si₀.₄O₁.₇ and GaN(0001), with two interfaces", "formula": "Ga120Sc26H18N120O82Si17", "method": "Quenched from the melt with the learned potential PET-MAD, and partly relaxed in r²SCAN with the channel's inner planes held. The barriers use this stack's line-up, HSE06 edges for the channel, and dielectric-dependent PBE0 edges for the vibrating glass. The channel is two mirrored halves, whose backs are capped with hydrogen and face each other across a gap.", "check_against_measurements": {"summary": "Barriers for holes were compared with 18 photoemission values from three groups, mostly of simple oxides on GaN. A change of insulator within one group's values was 0.63 eV off, against 1.03 eV for predicting no change, but among the metal oxides alone it was hardly better than predicting no change. Barriers for electrons failed the same check (1.6 eV off, no better than no change), and oxynitrides, the interface's own dipole and the other properties are unchecked.", "properties": {"barrier for holes": {"bar": "missed, with an error in a change of 0.63 eV, where 0.5 was allowed and predicting no change gives 1.03", "least_change_taken_as_resolved": "0.65 eV"}}, "failed": {"barrier for electrons": "an error in a change of 1.63 eV, against a bar of 0.50 and 1.60 for predicting no change"}}, "known_limit": "Against 12 measured cases on GaN and SiC, ten of this method's conduction edges were within about 0.8 eV, as often high as low. MgO's was about 3 eV too low, and that of an oxide of Al and Ti 1.5 eV too high. So a change in the barrier for electrons between insulators was no better than predicting none.", "caveats": ["By our own rule, a cell is partly crystallised if its cations' strongest Bragg peak is over half a perfect crystal's. Glassy ones have 0.15 to 0.4 of it, and some lie between.", "The hybrid's gaps of these glasses can miss those of real films by about 2 eV either way. Silica's is 9.9 eV against a measured 8.9 (Afanas'ev and Stesmans, 2000), and MgO's barriers on GaN are 2.3 eV for holes and 0.1 for electrons, against a measured 1.2 and 2.8 (Supardan and colleagues, 2019)."], "quench_ps": 13.8, "partly_crystallised": false, "strongest_bragg_peak_of_the_cations": 0.222, "barriers_ev": {"electrons": 2.659, "holes": 1.231}, "r2scan_gap_at_one_k_point_ev": 2.186, "largest_force_left_ev_angstrom": 0.345, "structure_from_learned_potential": {"lattice_angstrom": [[9.567, 5.524, 0.0], [-9.567, 5.524, 0.0], [0.0, 0.0, 47.493]], "sites_fractional": [["Ga", 0.0024, 0.4983, 0.5914], ["Ga", 0.168, 0.8299, 0.5935], ["Ga", 0.0018, 0.9958, 0.5903], ["Ga", 0.1708, 0.3305, 0.5893], ["Ga", 0.3381, 0.6638, 0.5887], ["Ga", 0.3339, 0.1624, 0.5927], ["Ga", 0.4991, 0.4936, 0.5876], ["Ga", 0.6728, 0.8327, 0.5875], ["Ga", 0.5019, 0.9899, 0.5918], ["Ga", 0.6672, 0.3314, 0.5909], ["Ga", 0.8306, 0.6612, 0.5898], ["Ga", 0.8374, 0.1663, 0.5899], ["N", 0.1699, 0.6656, 0.578], ["N", 0.3364, 0.9948, 0.5791], ["N", 0.169, 0.1616, 0.5772], ["N", 0.3347, 0.4968, 0.5758], ["N", 0.5035, 0.8311, 0.576], ["N", 0.4994, 0.3242, 0.5764], ["N", 0.6672, 0.6631, 0.5758], ["N", 0.8379, 0.0009, 0.5762], ["N", 0.6652, 0.1618, 0.5791], ["N", 0.8345, 0.4967, 0.5772], ["N", 0.0005, 0.8272, 0.5781], ["N", 0.0038, 0.3338, 0.5767], ["Ga", 0.1666, 0.6669, 0.5366], ["Ga", 0.3336, 0.9993, 0.5372], ["Ga", 0.1675, 0.1659, 0.5362], ["Ga", 0.3332, 0.4995, 0.5352], ["Ga", 0.5002, 0.8336, 0.5353], ["Ga", 0.4996, 0.3309, 0.5358], ["Ga", 0.667, 0.6661, 0.5351], ["Ga", 0.8346, 0.0008, 0.5355], ["Ga", 0.666, 0.1659, 0.5366], ["Ga", 0.8336, 0.4995, 0.5361], ["Ga", 0.0006, 0.8326, 0.5365], ["Ga", 0.0008, 0.334, 0.536], ["N", 0.0, 0.5, 0.5226], ["N", 0.1667, 0.8333, 0.5226], ["N", 0.0, 0.0, 0.5226], ["N", 0.1667, 0.3333, 0.5226], ["N", 0.3333, 0.6667, 0.5226], ["N", 0.3333, 0.1667, 0.5226], ["N", 0.5, 0.5, 0.5226], ["N", 0.6667, 0.8333, 0.5226], ["N", 0.5, 0.0, 0.5226], ["N", 0.6667, 0.3333, 0.5226], ["N", 0.8333, 0.6667, 0.5226], ["N", 0.8333, 0.1667, 0.5226], ["Ga", 0.0, 0.5, 0.4814], ["Ga", 0.1667, 0.8333, 0.4814], ["Ga", 0.0, 0.0, 0.4814], ["Ga", 0.1667, 0.3333, 0.4814], ["Ga", 0.3333, 0.6667, 0.4814], ["Ga", 0.3333, 0.1667, 0.4814], ["Ga", 0.5, 0.5, 0.4814], ["Ga", 0.6667, 0.8333, 0.4814], ["Ga", 0.5, 0.0, 0.4814], ["Ga", 0.6667, 0.3333, 0.4814], ["Ga", 0.8333, 0.6667, 0.4814], ["Ga", 0.8333, 0.1667, 0.4814], ["N", 0.1667, 0.6667, 0.4679], ["N", 0.3333, 1.0, 0.4679], ["N", 0.1667, 0.1667, 0.4679], ["N", 0.3333, 0.5, 0.4679], ["N", 0.5, 0.8333, 0.4679], ["N", 0.5, 0.3333, 0.4679], ["N", 0.6667, 0.6667, 0.4679], ["N", 0.8333, 1.0, 0.4679], ["N", 0.6667, 0.1667, 0.4679], ["N", 0.8333, 0.5, 0.4679], ["N", 0.0, 0.8333, 0.4679], ["N", 1.0, 0.3333, 0.4679], ["Ga", 0.1667, 0.6667, 0.4267], ["Ga", 0.3333, 1.0, 0.4267], ["Ga", 0.1667, 0.1667, 0.4267], ["Ga", 0.3333, 0.5, 0.4267], ["Ga", 0.5, 0.8333, 0.4267], ["Ga", 0.5, 0.3333, 0.4267], ["Ga", 0.6667, 0.6667, 0.4267], ["Ga", 0.8333, 1.0, 0.4267], ["Ga", 0.6667, 0.1667, 0.4267], ["Ga", 0.8333, 0.5, 0.4267], ["Ga", 0.0, 0.8333, 0.4267], ["Ga", 1.0, 0.3333, 0.4267], ["N", 0.0, 0.5, 0.4132], ["N", 0.1667, 0.8333, 0.4132], ["N", 0.0, 0.0, 0.4132], ["N", 0.1667, 0.3333, 0.4132], ["N", 0.3333, 0.6667, 0.4132], ["N", 0.3333, 0.1667, 0.4132], ["N", 0.5, 0.5, 0.4132], ["N", 0.6667, 0.8333, 0.4132], ["N", 0.5, 0.0, 0.4132], ["N", 0.6667, 0.3333, 0.4132], ["N", 0.8333, 0.6667, 0.4132], ["N", 0.8333, 0.1667, 0.4132], ["Ga", 0.0, 0.5, 0.372], ["Ga", 0.1667, 0.8333, 0.372], ["Ga", 0.0, 0.0, 0.372], ["Ga", 0.1667, 0.3333, 0.372], ["Ga", 0.3333, 0.6667, 0.372], ["Ga", 0.3333, 0.1667, 0.372], ["Ga", 0.5, 0.5, 0.372], ["Ga", 0.6667, 0.8333, 0.372], ["Ga", 0.5, 0.0, 0.372], ["Ga", 0.6667, 0.3333, 0.372], ["Ga", 0.8333, 0.6667, 0.372], ["Ga", 0.8333, 0.1667, 0.372], ["N", 0.1667, 0.6667, 0.3586], ["N", 0.3333, 1.0, 0.3586], ["N", 0.1667, 0.1667, 0.3586], ["N", 0.3333, 0.5, 0.3586], ["N", 0.5, 0.8333, 0.3586], ["N", 0.5, 0.3333, 0.3586], ["N", 0.6667, 0.6667, 0.3586], ["N", 0.8333, 1.0, 0.3586], ["N", 0.6667, 0.1667, 0.3586], ["N", 0.8333, 0.5, 0.3586], ["N", 0.0, 0.8333, 0.3586], ["N", 1.0, 0.3333, 0.3586], ["H", 0.3333, 1.0, 0.3371], ["H", 0.1667, 0.1667, 0.3371], ["H", 0.3333, 0.5, 0.3371], ["H", 0.5, 0.8333, 0.3371], ["H", 0.6667, 0.6667, 0.3371], ["H", 0.6667, 0.1667, 0.3371], ["H", 0.8333, 0.5, 0.3371], ["H", 0.0, 0.8333, 0.3371], ["H", 1.0, 0.3333, 0.3371], ["Ga", 0.9958, 0.4987, 0.9987], ["Ga", 0.1661, 0.8366, 0.0002], ["Ga", 0.9911, 0.9996, 0.0008], ["Ga", 0.1631, 0.3313, 0.9978], ["Ga", 0.3302, 0.6655, 0.9986], ["Ga", 0.3341, 0.1648, 0.0024], ["Ga", 0.5012, 0.5027, 0.001], ["Ga", 0.6619, 0.8318, 0.0002], ["Ga", 0.5004, 0.9983, 0.0016], ["Ga", 0.6667, 0.3378, 0.0003], ["Ga", 0.8342, 0.6682, 0.9998], ["Ga", 0.8309, 0.1677, 0.0001], ["N", 0.1634, 0.6672, 0.012], ["N", 0.3322, 0.9985, 0.0151], ["N", 0.164, 0.1641, 0.0124], ["N", 0.3296, 0.4968, 0.0129], ["N", 0.4966, 0.8298, 0.014], ["N", 0.4987, 0.3347, 0.014], ["N", 0.6684, 0.6692, 0.0135], ["N", 0.8275, 0.9994, 0.0147], ["N", 0.665, 0.1701, 0.0132], ["N", 0.8324, 0.5017, 0.0144], ["N", 0.9993, 0.8362, 0.0131], ["N", 0.999, 0.3339, 0.0127], ["Ga", 0.1663, 0.6665, 0.0538], ["Ga", 0.3331, 0.9994, 0.0554], ["Ga", 0.1661, 0.1668, 0.0543], ["Ga", 0.3324, 0.4993, 0.0541], ["Ga", 0.4995, 0.8323, 0.0547], ["Ga", 0.5006, 0.334, 0.055], ["Ga", 0.6675, 0.6674, 0.0546], ["Ga", 0.8323, 0.9998, 0.055], ["Ga", 0.6669, 0.1676, 0.0545], ["Ga", 0.8337, 0.5004, 0.0547], ["Ga", 0.0, 0.8336, 0.0545], ["Ga", 0.0002, 0.3337, 0.054], ["N", 0.0, 0.5, 0.0682], ["N", 0.1667, 0.8333, 0.0682], ["N", 0.0, 0.0, 0.0682], ["N", 0.1667, 0.3333, 0.0682], ["N", 0.3333, 0.6667, 0.0682], ["N", 0.3333, 0.1667, 0.0682], ["N", 0.5, 0.5, 0.0682], ["N", 0.6667, 0.8333, 0.0682], ["N", 0.5, 0.0, 0.0682], ["N", 0.6667, 0.3333, 0.0682], ["N", 0.8333, 0.6667, 0.0682], ["N", 0.8333, 0.1667, 0.0682], ["Ga", 0.0, 0.5, 0.1094], ["Ga", 0.1667, 0.8333, 0.1094], ["Ga", 0.0, 0.0, 0.1094], ["Ga", 0.1667, 0.3333, 0.1094], ["Ga", 0.3333, 0.6667, 0.1094], ["Ga", 0.3333, 0.1667, 0.1094], ["Ga", 0.5, 0.5, 0.1094], ["Ga", 0.6667, 0.8333, 0.1094], ["Ga", 0.5, 0.0, 0.1094], ["Ga", 0.6667, 0.3333, 0.1094], ["Ga", 0.8333, 0.6667, 0.1094], ["Ga", 0.8333, 0.1667, 0.1094], ["N", 0.1667, 0.6667, 0.1229], ["N", 0.3333, 1.0, 0.1229], ["N", 0.1667, 0.1667, 0.1229], ["N", 0.3333, 0.5, 0.1229], ["N", 0.5, 0.8333, 0.1229], ["N", 0.5, 0.3333, 0.1229], ["N", 0.6667, 0.6667, 0.1229], ["N", 0.8333, 1.0, 0.1229], ["N", 0.6667, 0.1667, 0.1229], ["N", 0.8333, 0.5, 0.1229], ["N", 0.0, 0.8333, 0.1229], ["N", 1.0, 0.3333, 0.1229], ["Ga", 0.1667, 0.6667, 0.1641], ["Ga", 0.3333, 1.0, 0.1641], ["Ga", 0.1667, 0.1667, 0.1641], ["Ga", 0.3333, 0.5, 0.1641], ["Ga", 0.5, 0.8333, 0.1641], ["Ga", 0.5, 0.3333, 0.1641], ["Ga", 0.6667, 0.6667, 0.1641], ["Ga", 0.8333, 1.0, 0.1641], ["Ga", 0.6667, 0.1667, 0.1641], ["Ga", 0.8333, 0.5, 0.1641], ["Ga", 0.0, 0.8333, 0.1641], ["Ga", 1.0, 0.3333, 0.1641], ["N", 0.0, 0.5, 0.1775], ["N", 0.1667, 0.8333, 0.1775], ["N", 0.0, 0.0, 0.1775], ["N", 0.1667, 0.3333, 0.1775], ["N", 0.3333, 0.6667, 0.1775], ["N", 0.3333, 0.1667, 0.1775], ["N", 0.5, 0.5, 0.1775], ["N", 0.6667, 0.8333, 0.1775], ["N", 0.5, 0.0, 0.1775], ["N", 0.6667, 0.3333, 0.1775], ["N", 0.8333, 0.6667, 0.1775], ["N", 0.8333, 0.1667, 0.1775], ["Ga", 0.0, 0.5, 0.2187], ["Ga", 0.1667, 0.8333, 0.2187], ["Ga", 0.0, 0.0, 0.2187], ["Ga", 0.1667, 0.3333, 0.2187], ["Ga", 0.3333, 0.6667, 0.2187], ["Ga", 0.3333, 0.1667, 0.2187], ["Ga", 0.5, 0.5, 0.2187], ["Ga", 0.6667, 0.8333, 0.2187], ["Ga", 0.5, 0.0, 0.2187], ["Ga", 0.6667, 0.3333, 0.2187], ["Ga", 0.8333, 0.6667, 0.2187], ["Ga", 0.8333, 0.1667, 0.2187], ["N", 0.1667, 0.6667, 0.2322], ["N", 0.3333, 1.0, 0.2322], ["N", 0.1667, 0.1667, 0.2322], ["N", 0.3333, 0.5, 0.2322], ["N", 0.5, 0.8333, 0.2322], ["N", 0.5, 0.3333, 0.2322], ["N", 0.6667, 0.6667, 0.2322], ["N", 0.8333, 1.0, 0.2322], ["N", 0.6667, 0.1667, 0.2322], ["N", 0.8333, 0.5, 0.2322], ["N", 0.0, 0.8333, 0.2322], ["N", 1.0, 0.3333, 0.2322], ["H", 0.3333, 1.0, 0.2537], ["H", 0.1667, 0.1667, 0.2537], ["H", 0.3333, 0.5, 0.2537], ["H", 0.5, 0.8333, 0.2537], ["H", 0.6667, 0.6667, 0.2537], ["H", 0.6667, 0.1667, 0.2537], ["H", 0.8333, 0.5, 0.2537], ["H", 0.0, 0.8333, 0.2537], ["H", 1.0, 0.3333, 0.2537], ["O", 0.8018, 0.7496, 0.8], ["O", 0.9333, 0.9719, 0.9619], ["O", 0.2275, 0.254, 0.7704], ["O", 0.0025, 0.5077, 0.6301], ["Si", 0.017, 0.3395, 0.8202], ["O", 0.434, 0.8718, 0.8708], ["Si", 0.6554, 0.4935, 0.6405], ["Sc", 0.8741, 0.6013, 0.7173], ["O", 0.6651, 0.558, 0.723], ["O", 0.8064, 0.0061, 0.9156], ["O", 0.6779, 0.3826, 0.9614], ["O", 0.6691, 0.8347, 0.6263], ["O", 0.6619, 0.8387, 0.9602], ["O", 0.2382, 0.7378, 0.7726], ["Si", 0.7108, 0.9563, 0.8447], ["O", 0.8764, 0.2016, 0.8094], ["Sc", 0.384, 0.2938, 0.6645], ["Si", 0.839, 0.0833, 0.7019], ["O", 0.4939, 0.9365, 0.6333], ["O", 0.4543, 0.1652, 0.6779], ["O", 0.3626, 0.0091, 0.9176], ["O", 0.6001, 0.4805, 0.6723], ["O", 0.1583, 0.1171, 0.9257], ["Sc", 0.2123, 0.3957, 0.8689], ["Si", 0.1718, 0.2692, 0.9294], ["O", 0.8564, 0.9903, 0.8588], ["O", 0.9116, 0.9029, 0.7562], ["Si", 0.7168, 0.3845, 0.8942], ["Sc", 0.3474, 0.6218, 0.7566], ["Si", 0.2386, 0.8834, 0.7794], ["O", 0.0984, 0.6783, 0.7208], ["O", 0.9257, 0.7505, 0.6796], ["O", 0.8771, 0.4359, 0.7385], ["Sc", 0.3536, 0.9917, 0.6535], ["O", 0.7907, 0.1936, 0.6904], ["O", 0.5234, 0.5132, 0.9622], ["Sc", 0.5962, 0.6322, 0.7961], ["O", 0.9542, 0.4818, 0.961], ["O", 0.7216, 0.9402, 0.7154], ["Sc", 0.0333, 0.5591, 0.7646], ["Si", 0.7246, 0.121, 0.7949], ["O", 0.803, 0.1246, 0.9627], ["O", 0.3014, 0.9063, 0.6944], ["O", 0.1486, 0.4571, 0.7411], ["O", 0.3766, 0.16, 0.9634], ["O", 0.3896, 0.2809, 0.8116], ["O", 0.7526, 0.2571, 0.8972], ["O", 0.6105, 0.1693, 0.8025], ["Sc", 0.1905, 0.2931, 0.732], ["O", 0.4143, 0.4744, 0.7344], ["O", 0.5459, 0.736, 0.9028], ["O", 0.8953, 0.4878, 0.6828], ["O", 0.171, 0.8337, 0.6325], ["Si", 0.9275, 0.7962, 0.7769], ["O", 0.3358, 0.3967, 0.9237], ["Sc", 0.0431, 0.918, 0.9348], ["O", 0.6777, 0.0651, 0.8613], ["Si", 0.545, 0.4453, 0.744], ["Si", 0.4634, 0.7422, 0.8745], ["O", 0.5517, 0.2961, 0.9055], ["O", 0.5123, 0.4657, 0.625], ["O", 0.4697, 0.9793, 0.9638], ["Si", 0.2871, 0.341, 0.7993], ["O", 0.7296, 0.0846, 0.7632], ["O", 0.5444, 0.7546, 0.6719], ["O", 0.3343, 0.1472, 0.6313], ["Sc", 0.9684, 0.3734, 0.7125], ["O", 0.4918, 0.2761, 0.7413], ["Si", 0.2471, 0.742, 0.7045], ["O", 0.0407, 0.3485, 0.6709], ["O", 0.689, 0.3677, 0.6309], ["O", 0.1888, 0.8921, 0.9611], ["O", 0.4572, 0.1213, 0.8589], ["O", 0.2575, 0.199, 0.7014], ["O", 0.2039, 0.6593, 0.6737], ["O", 0.3251, 0.5991, 0.8684], ["O", 0.6582, 0.9646, 0.8127], ["O", 0.9769, 0.1893, 0.7213], ["O", 0.314, 0.0094, 0.7554], ["Sc", 0.0091, 0.1769, 0.6471], ["O", 0.6027, 0.7867, 0.8518], ["Sc", 0.8521, 0.8461, 0.656], ["Si", 0.8336, 0.5113, 0.95], ["O", 0.131, 0.2946, 0.9604], ["Sc", 0.8443, 0.3314, 0.6557], ["Sc", 0.5277, 0.0814, 0.8935], ["O", 0.1855, 0.3313, 0.6279], ["Sc", 0.4915, 0.3139, 0.8527], ["O", 0.0004, 0.3363, 0.8546], ["Sc", 0.3599, 0.1046, 0.7151], ["Sc", 0.0293, 0.6648, 0.6582], ["Sc", 0.7721, 0.8404, 0.8912], ["Sc", 0.2215, 0.4996, 0.6548], ["O", 0.04, 0.4672, 0.8009], ["O", 0.5607, 0.7341, 0.7663], ["O", 0.5908, 0.473, 0.7766], ["O", 0.0798, 0.2847, 0.9033], ["Si", 0.3512, 0.0051, 0.951], ["O", 0.3635, 0.7164, 0.7198], ["O", 0.0884, 0.8626, 0.7893], ["O", 0.8558, 0.1894, 0.6282], ["O", 0.916, 0.6621, 0.7598], ["O", 0.333, 0.6493, 0.9608], ["O", 0.1572, 0.3163, 0.8209], ["Si", 0.7975, 0.988, 0.9501], ["Sc", 0.881, 0.1879, 0.885], ["Sc", 0.4528, 0.6169, 0.9391], ["O", 0.7941, 0.6428, 0.63], ["O", 0.9853, 0.9903, 0.6288], ["Sc", 0.5164, 0.5931, 0.6964], ["O", 0.8965, 0.0269, 0.6758], ["O", 0.3725, 0.5105, 0.7947], ["Sc", 0.4481, 0.1816, 0.7819], ["O", 0.8157, 0.509, 0.9158], ["O", 0.3456, 0.9724, 0.805], ["O", 0.8639, 0.6642, 0.9613], ["O", 0.3795, 0.6657, 0.6271], ["O", 0.6973, 0.4308, 0.8633], ["Sc", 0.4796, 0.9973, 0.8341], ["Si", 0.5209, 0.8, 0.6413], ["Sc", 0.7374, 0.9116, 0.7547], ["O", 0.345, 0.4569, 0.6772], ["O", 0.3587, 0.3572, 0.8651], ["O", 0.9144, 0.8171, 0.9052], ["Sc", 0.4782, 0.3382, 0.9402]]}, "structure_after_r2scan": {"lattice_angstrom": [[9.567, 5.524, 0.0], [-9.567, 5.524, 0.0], [0.0, 0.0, 47.493]], "sites_fractional": [["Ga", 0.0031, 0.5, 0.5917], ["Ga", 0.1687, 0.8318, 0.5937], ["Ga", 0.0019, 0.9976, 0.5908], ["Ga", 0.1712, 0.3321, 0.5897], ["Ga", 0.339, 0.6659, 0.5889], ["Ga", 0.3343, 0.1644, 0.5927], ["Ga", 0.5, 0.4956, 0.588], ["Ga", 0.6731, 0.8342, 0.5878], ["Ga", 0.5023, 0.9921, 0.5919], ["Ga", 0.6679, 0.3337, 0.5913], ["Ga", 0.8317, 0.6631, 0.5901], ["Ga", 0.838, 0.1682, 0.5905], ["N", 0.1709, 0.6675, 0.5782], ["N", 0.3368, 0.9967, 0.5791], ["N", 0.1691, 0.1632, 0.5773], ["N", 0.3355, 0.4985, 0.5761], ["N", 0.5044, 0.8331, 0.576], ["N", 0.5004, 0.3266, 0.5766], ["N", 0.6682, 0.6649, 0.576], ["N", 0.8381, 0.0026, 0.5764], ["N", 0.6661, 0.1643, 0.5792], ["N", 0.8352, 0.4984, 0.5773], ["N", 0.0011, 0.8292, 0.5783], ["N", 0.0044, 0.3354, 0.5769], ["Ga", 0.1667, 0.6671, 0.5368], ["Ga", 0.3337, 0.9996, 0.5373], ["Ga", 0.1673, 0.1662, 0.5363], ["Ga", 0.3332, 0.4996, 0.5354], ["Ga", 0.5003, 0.8339, 0.5354], ["Ga", 0.4997, 0.3312, 0.536], ["Ga", 0.6671, 0.6664, 0.5353], ["Ga", 0.8348, 0.0012, 0.5357], ["Ga", 0.6661, 0.1663, 0.5368], ["Ga", 0.8337, 0.4997, 0.5363], ["Ga", 0.0005, 0.8328, 0.5367], ["Ga", 0.0009, 0.3342, 0.5362], ["N", 0.0, 0.5, 0.5226], ["N", 0.1667, 0.8333, 0.5226], ["N", 0.0, 0.0, 0.5226], ["N", 0.1667, 0.3333, 0.5226], ["N", 0.3333, 0.6667, 0.5226], ["N", 0.3333, 0.1667, 0.5226], ["N", 0.5, 0.5, 0.5226], ["N", 0.6667, 0.8333, 0.5226], ["N", 0.5, 0.0, 0.5226], ["N", 0.6667, 0.3333, 0.5226], ["N", 0.8333, 0.6667, 0.5226], ["N", 0.8333, 0.1667, 0.5226], ["Ga", 0.0, 0.5, 0.4814], ["Ga", 0.1667, 0.8333, 0.4814], ["Ga", 0.0, 0.0, 0.4814], ["Ga", 0.1667, 0.3333, 0.4814], ["Ga", 0.3333, 0.6667, 0.4814], ["Ga", 0.3333, 0.1667, 0.4814], ["Ga", 0.5, 0.5, 0.4814], ["Ga", 0.6667, 0.8333, 0.4814], ["Ga", 0.5, 0.0, 0.4814], ["Ga", 0.6667, 0.3333, 0.4814], ["Ga", 0.8333, 0.6667, 0.4814], ["Ga", 0.8333, 0.1667, 0.4814], ["N", 0.1667, 0.6667, 0.4679], ["N", 0.3333, 1.0, 0.4679], ["N", 0.1667, 0.1667, 0.4679], ["N", 0.3333, 0.5, 0.4679], ["N", 0.5, 0.8333, 0.4679], ["N", 0.5, 0.3333, 0.4679], ["N", 0.6667, 0.6667, 0.4679], ["N", 0.8333, 1.0, 0.4679], ["N", 0.6667, 0.1667, 0.4679], ["N", 0.8333, 0.5, 0.4679], ["N", 0.0, 0.8333, 0.4679], ["N", 1.0, 0.3333, 0.4679], ["Ga", 0.1667, 0.6667, 0.4267], ["Ga", 0.3333, 1.0, 0.4267], ["Ga", 0.1667, 0.1667, 0.4267], ["Ga", 0.3333, 0.5, 0.4267], ["Ga", 0.5, 0.8333, 0.4267], ["Ga", 0.5, 0.3333, 0.4267], ["Ga", 0.6667, 0.6667, 0.4267], ["Ga", 0.8333, 1.0, 0.4267], ["Ga", 0.6667, 0.1667, 0.4267], ["Ga", 0.8333, 0.5, 0.4267], ["Ga", 0.0, 0.8333, 0.4267], ["Ga", 1.0, 0.3333, 0.4267], ["N", 0.0, 0.5, 0.4132], ["N", 0.1667, 0.8333, 0.4132], ["N", 0.0, 0.0, 0.4132], ["N", 0.1667, 0.3333, 0.4132], ["N", 0.3333, 0.6667, 0.4132], ["N", 0.3333, 0.1667, 0.4132], ["N", 0.5, 0.5, 0.4132], ["N", 0.6667, 0.8333, 0.4132], ["N", 0.5, 0.0, 0.4132], ["N", 0.6667, 0.3333, 0.4132], ["N", 0.8333, 0.6667, 0.4132], ["N", 0.8333, 0.1667, 0.4132], ["Ga", 0.0, 0.5, 0.372], ["Ga", 0.1667, 0.8333, 0.372], ["Ga", 0.0, 0.0, 0.372], ["Ga", 0.1667, 0.3333, 0.372], ["Ga", 0.3333, 0.6667, 0.372], ["Ga", 0.3333, 0.1667, 0.372], ["Ga", 0.5, 0.5, 0.372], ["Ga", 0.6667, 0.8333, 0.372], ["Ga", 0.5, 0.0, 0.372], ["Ga", 0.6667, 0.3333, 0.372], ["Ga", 0.8333, 0.6667, 0.372], ["Ga", 0.8333, 0.1667, 0.372], ["N", 0.1667, 0.6667, 0.3586], ["N", 0.3333, 1.0, 0.3586], ["N", 0.1667, 0.1667, 0.3586], ["N", 0.3333, 0.5, 0.3586], ["N", 0.5, 0.8333, 0.3586], ["N", 0.5, 0.3333, 0.3586], ["N", 0.6667, 0.6667, 0.3586], ["N", 0.8333, 1.0, 0.3586], ["N", 0.6667, 0.1667, 0.3586], ["N", 0.8333, 0.5, 0.3586], ["N", 0.0, 0.8333, 0.3586], ["N", 1.0, 0.3333, 0.3586], ["H", 0.3333, 1.0, 0.3371], ["H", 0.1667, 0.1667, 0.3371], ["H", 0.3333, 0.5, 0.3371], ["H", 0.5, 0.8333, 0.3371], ["H", 0.6667, 0.6667, 0.3371], ["H", 0.6667, 0.1667, 0.3371], ["H", 0.8333, 0.5, 0.3371], ["H", 0.0, 0.8333, 0.3371], ["H", 1.0, 0.3333, 0.3371], ["Ga", 0.9926, 0.5001, 0.9979], ["Ga", 0.1638, 0.8375, 0.0002], ["Ga", 0.9932, 0.0012, 0.9998], ["Ga", 0.1623, 0.3372, 0.9997], ["Ga", 0.3314, 0.6684, 0.9989], ["Ga", 0.335, 0.1676, 0.0031], ["Ga", 0.498, 0.5009, 0.0003], ["Ga", 0.6642, 0.8348, 0.0], ["Ga", 0.5003, 0.9998, 0.0011], ["Ga", 0.6644, 0.3379, 0.9997], ["Ga", 0.8308, 0.6676, 0.0002], ["Ga", 0.8303, 0.1692, 0.0005], ["N", 0.1625, 0.6683, 0.0117], ["N", 0.3319, 0.9991, 0.0149], ["N", 0.1638, 0.1673, 0.0121], ["N", 0.3303, 0.5005, 0.0134], ["N", 0.4994, 0.8338, 0.0138], ["N", 0.4986, 0.3363, 0.0144], ["N", 0.6644, 0.6689, 0.0132], ["N", 0.8302, 0.0008, 0.0143], ["N", 0.6638, 0.1704, 0.0132], ["N", 0.8307, 0.502, 0.0146], ["N", 0.9976, 0.8372, 0.0129], ["N", 0.9961, 0.3363, 0.0133], ["Ga", 0.1658, 0.6663, 0.0536], ["Ga", 0.3332, 0.9993, 0.0553], ["Ga", 0.1656, 0.1669, 0.0543], ["Ga", 0.333, 0.5002, 0.0543], ["Ga", 0.5, 0.8331, 0.0546], ["Ga", 0.5011, 0.3347, 0.0551], ["Ga", 0.6666, 0.667, 0.0544], ["Ga", 0.8327, 0.9998, 0.0549], ["Ga", 0.6664, 0.1677, 0.0544], ["Ga", 0.8333, 0.5001, 0.0547], ["Ga", 0.9996, 0.8337, 0.0544], ["Ga", 0.9993, 0.3343, 0.0542], ["N", 0.0, 0.5, 0.0682], ["N", 0.1667, 0.8333, 0.0682], ["N", 0.0, 0.0, 0.0682], ["N", 0.1667, 0.3333, 0.0682], ["N", 0.3333, 0.6667, 0.0682], ["N", 0.3333, 0.1667, 0.0682], ["N", 0.5, 0.5, 0.0682], ["N", 0.6667, 0.8333, 0.0682], ["N", 0.5, 0.0, 0.0682], ["N", 0.6667, 0.3333, 0.0682], ["N", 0.8333, 0.6667, 0.0682], ["N", 0.8333, 0.1667, 0.0682], ["Ga", 0.0, 0.5, 0.1094], ["Ga", 0.1667, 0.8333, 0.1094], ["Ga", 0.0, 0.0, 0.1094], ["Ga", 0.1667, 0.3333, 0.1094], ["Ga", 0.3333, 0.6667, 0.1094], ["Ga", 0.3333, 0.1667, 0.1094], ["Ga", 0.5, 0.5, 0.1094], ["Ga", 0.6667, 0.8333, 0.1094], ["Ga", 0.5, 0.0, 0.1094], ["Ga", 0.6667, 0.3333, 0.1094], ["Ga", 0.8333, 0.6667, 0.1094], ["Ga", 0.8333, 0.1667, 0.1094], ["N", 0.1667, 0.6667, 0.1229], ["N", 0.3333, 1.0, 0.1229], ["N", 0.1667, 0.1667, 0.1229], ["N", 0.3333, 0.5, 0.1229], ["N", 0.5, 0.8333, 0.1229], ["N", 0.5, 0.3333, 0.1229], ["N", 0.6667, 0.6667, 0.1229], ["N", 0.8333, 1.0, 0.1229], ["N", 0.6667, 0.1667, 0.1229], ["N", 0.8333, 0.5, 0.1229], ["N", 0.0, 0.8333, 0.1229], ["N", 1.0, 0.3333, 0.1229], ["Ga", 0.1667, 0.6667, 0.1641], ["Ga", 0.3333, 1.0, 0.1641], ["Ga", 0.1667, 0.1667, 0.1641], ["Ga", 0.3333, 0.5, 0.1641], ["Ga", 0.5, 0.8333, 0.1641], ["Ga", 0.5, 0.3333, 0.1641], ["Ga", 0.6667, 0.6667, 0.1641], ["Ga", 0.8333, 1.0, 0.1641], ["Ga", 0.6667, 0.1667, 0.1641], ["Ga", 0.8333, 0.5, 0.1641], ["Ga", 0.0, 0.8333, 0.1641], ["Ga", 1.0, 0.3333, 0.1641], ["N", 0.0, 0.5, 0.1775], ["N", 0.1667, 0.8333, 0.1775], ["N", 0.0, 0.0, 0.1775], ["N", 0.1667, 0.3333, 0.1775], ["N", 0.3333, 0.6667, 0.1775], ["N", 0.3333, 0.1667, 0.1775], ["N", 0.5, 0.5, 0.1775], ["N", 0.6667, 0.8333, 0.1775], ["N", 0.5, 0.0, 0.1775], ["N", 0.6667, 0.3333, 0.1775], ["N", 0.8333, 0.6667, 0.1775], ["N", 0.8333, 0.1667, 0.1775], ["Ga", 0.0, 0.5, 0.2187], ["Ga", 0.1667, 0.8333, 0.2187], ["Ga", 0.0, 0.0, 0.2187], ["Ga", 0.1667, 0.3333, 0.2187], ["Ga", 0.3333, 0.6667, 0.2187], ["Ga", 0.3333, 0.1667, 0.2187], ["Ga", 0.5, 0.5, 0.2187], ["Ga", 0.6667, 0.8333, 0.2187], ["Ga", 0.5, 0.0, 0.2187], ["Ga", 0.6667, 0.3333, 0.2187], ["Ga", 0.8333, 0.6667, 0.2187], ["Ga", 0.8333, 0.1667, 0.2187], ["N", 0.1667, 0.6667, 0.2322], ["N", 0.3333, 1.0, 0.2322], ["N", 0.1667, 0.1667, 0.2322], ["N", 0.3333, 0.5, 0.2322], ["N", 0.5, 0.8333, 0.2322], ["N", 0.5, 0.3333, 0.2322], ["N", 0.6667, 0.6667, 0.2322], ["N", 0.8333, 1.0, 0.2322], ["N", 0.6667, 0.1667, 0.2322], ["N", 0.8333, 0.5, 0.2322], ["N", 0.0, 0.8333, 0.2322], ["N", 1.0, 0.3333, 0.2322], ["H", 0.3333, 1.0, 0.2537], ["H", 0.1667, 0.1667, 0.2537], ["H", 0.3333, 0.5, 0.2537], ["H", 0.5, 0.8333, 0.2537], ["H", 0.6667, 0.6667, 0.2537], ["H", 0.6667, 0.1667, 0.2537], ["H", 0.8333, 0.5, 0.2537], ["H", 0.0, 0.8333, 0.2537], ["H", 1.0, 0.3333, 0.2537], ["O", 0.7969, 0.7606, 0.7982], ["O", 0.9544, 0.9939, 0.9595], ["O", 0.2452, 0.262, 0.7696], ["O", 0.0049, 0.5113, 0.6303], ["Si", 0.0182, 0.3603, 0.82], ["O", 0.4427, 0.8849, 0.872], ["Si", 0.6576, 0.4983, 0.6409], ["Sc", 0.8718, 0.6088, 0.7166], ["O", 0.6647, 0.5691, 0.7233], ["O", 0.81, 0.0208, 0.915], ["O", 0.6713, 0.3757, 0.9616], ["O", 0.669, 0.8373, 0.6266], ["O", 0.6764, 0.8459, 0.9597], ["O", 0.241, 0.7536, 0.7727], ["Si", 0.7208, 0.9832, 0.8432], ["O", 0.8684, 0.2289, 0.8106], ["Sc", 0.3846, 0.301, 0.6642], ["Si", 0.8406, 0.0896, 0.7028], ["O", 0.4936, 0.9412, 0.6331], ["O", 0.4524, 0.1712, 0.6779], ["O", 0.3392, 0.0173, 0.9182], ["O", 0.6033, 0.488, 0.6726], ["O", 0.2029, 0.1899, 0.9287], ["Sc", 0.2135, 0.421, 0.8735], ["Si", 0.1693, 0.32, 0.9306], ["O", 0.8677, 0.0255, 0.8581], ["O", 0.9147, 0.9189, 0.7553], ["Si", 0.6949, 0.3913, 0.8947], ["Sc", 0.3452, 0.6349, 0.7569], ["Si", 0.2379, 0.8972, 0.7797], ["O", 0.0975, 0.6852, 0.7211], ["O", 0.9234, 0.7541, 0.6797], ["O", 0.8784, 0.446, 0.7389], ["Sc", 0.3522, 0.9971, 0.6535], ["O", 0.7935, 0.2, 0.6909], ["O", 0.4938, 0.4961, 0.9613], ["Sc", 0.5911, 0.6371, 0.7952], ["O", 0.9506, 0.4941, 0.9604], ["O", 0.7226, 0.9484, 0.7168], ["Sc", 0.0322, 0.5758, 0.7646], ["Si", 0.7236, 0.1422, 0.7937], ["O", 0.8084, 0.1295, 0.9631], ["O", 0.2968, 0.9113, 0.6941], ["O", 0.1494, 0.4644, 0.7415], ["O", 0.3751, 0.1637, 0.9644], ["O", 0.3841, 0.2981, 0.8141], ["O", 0.7328, 0.2645, 0.8961], ["O", 0.6014, 0.1794, 0.801], ["Sc", 0.1941, 0.3038, 0.7316], ["O", 0.4139, 0.4835, 0.7338], ["O", 0.5652, 0.7545, 0.9017], ["O", 0.8965, 0.4932, 0.6829], ["O", 0.1711, 0.8376, 0.6325], ["Si", 0.9254, 0.808, 0.7756], ["O", 0.3214, 0.4511, 0.9198], ["Sc", 0.0898, 0.9748, 0.931], ["O", 0.6782, 0.0854, 0.8595], ["Si", 0.5425, 0.4524, 0.7432], ["Si", 0.4826, 0.7611, 0.8735], ["O", 0.5295, 0.2971, 0.9059], ["O", 0.5147, 0.4713, 0.6254], ["O", 0.4711, 0.9863, 0.9627], ["Si", 0.2831, 0.3518, 0.7987], ["O", 0.739, 0.106, 0.7626], ["O", 0.5449, 0.7661, 0.6724], ["O", 0.3343, 0.1521, 0.6312], ["Sc", 0.9702, 0.3821, 0.7132], ["O", 0.4912, 0.2847, 0.7397], ["Si", 0.245, 0.7481, 0.7044], ["O", 0.0419, 0.3533, 0.6713], ["O", 0.6897, 0.3714, 0.6312], ["O", 0.1856, 0.9007, 0.9617], ["O", 0.4484, 0.1266, 0.8592], ["O", 0.2574, 0.2087, 0.7009], ["O", 0.201, 0.6628, 0.674], ["O", 0.3554, 0.6149, 0.8645], ["O", 0.6643, 0.9848, 0.8112], ["O", 0.9798, 0.197, 0.7217], ["O", 0.312, 0.0231, 0.7558], ["Sc", 0.0107, 0.1811, 0.6479], ["O", 0.6219, 0.8143, 0.8511], ["Sc", 0.8501, 0.8515, 0.6565], ["Si", 0.819, 0.5103, 0.9503], ["O", 0.1339, 0.3367, 0.9621], ["Sc", 0.8455, 0.3347, 0.6563], ["Sc", 0.5139, 0.0853, 0.8939], ["O", 0.186, 0.3349, 0.6283], ["Sc", 0.4606, 0.3127, 0.8555], ["O", 0.0101, 0.36, 0.8549], ["Sc", 0.3557, 0.1104, 0.7147], ["Sc", 0.0273, 0.6688, 0.6581], ["Sc", 0.7938, 0.8689, 0.8892], ["Sc", 0.2203, 0.5048, 0.6547], ["O", 0.0435, 0.4915, 0.8017], ["O", 0.5581, 0.7444, 0.7665], ["O", 0.5793, 0.4708, 0.7763], ["O", 0.0598, 0.3053, 0.9061], ["Si", 0.3493, 0.011, 0.9519], ["O", 0.3627, 0.7252, 0.7198], ["O", 0.0838, 0.8689, 0.7888], ["O", 0.8568, 0.1927, 0.6287], ["O", 0.9108, 0.6722, 0.7588], ["O", 0.3526, 0.6751, 0.9614], ["O", 0.1451, 0.3212, 0.8171], ["Si", 0.8091, 0.9985, 0.9492], ["Sc", 0.8745, 0.2083, 0.8838], ["Sc", 0.4738, 0.6458, 0.9396], ["O", 0.7972, 0.6466, 0.6302], ["O", 0.9839, 0.9942, 0.6292], ["Sc", 0.5159, 0.603, 0.6964], ["O", 0.8971, 0.0315, 0.6767], ["O", 0.3688, 0.521, 0.794], ["Sc", 0.4393, 0.2039, 0.7813], ["O", 0.7985, 0.5131, 0.916], ["O", 0.338, 0.9855, 0.806], ["O", 0.8379, 0.6575, 0.9619], ["O", 0.3803, 0.6707, 0.6273], ["O", 0.6688, 0.4423, 0.8648], ["Sc", 0.4806, 0.0133, 0.8331], ["Si", 0.5212, 0.8059, 0.6414], ["Sc", 0.7383, 0.9247, 0.7564], ["O", 0.347, 0.4661, 0.677], ["O", 0.3063, 0.3204, 0.8693], ["O", 0.9543, 0.8729, 0.9033], ["Sc", 0.4238, 0.3247, 0.9366]]}, "definitions": "The barrier for holes is the channel's valence edge less the insulator's, and that for electrons is the insulator's conduction edge less the channel's. By our own rule, the glass's valence edge passes over one filled level for every 20 anions, which in oxides usually puts it 0.2 to 0.7 eV under the highest, and with nitrogen can put it further. Its conduction edge passes over up to as many empty levels that are spread over fewer than ten atoms.", "run_times": ["r²SCAN and HSE06 on the channel's crystal (4 atoms): 11 s on 16 vCPUs (Intel Xeon).", "melt, quench and vibrations of the glass with PET-MAD, 6 runs (108 atoms): 976 to 2,361 s each on 4 vCPUs (AMD EPYC, Intel Xeon).", "r²SCAN relaxation of the glass in the DFT code, 6 runs (108 atoms): 105 to 557 s each on 16 vCPUs (AMD EPYC, Intel Xeon).", "levels of the glass in the DFT code, once with HSE06 and twice with dielectric-dependent PBE0, 6 runs (108 atoms): 223 to 431 s each on 16 vCPUs (AMD EPYC).", "melt and quench of the insulator on the channel with PET-MAD, 10 runs (293 atoms): 768 to 1,494 s each on 16 vCPUs (AMD EPYC, Intel Xeon).", "r²SCAN relaxation of the stack in the DFT code, 10 runs (383 atoms): 377 to 1,167 s each on 16 vCPUs (AMD EPYC, Intel Xeon)."]}